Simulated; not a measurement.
{"formula": "C12H8Ag2FeN8", "space_group": "C2/c", "property": "magnetic ground state among collinear orders", "method": {"name": "r²SCAN+rVV10", "program": "dft", "known_error": "On insulators without a U in our tests, it told rightly whether a magnet has a net moment or is an antiferromagnet in 124 of 135, missed measured ordered moments by 0.4 μB on average, and gave an order to 9 of 22 that really have none. Its competing phases and elements may have used any of our builds. Put on one zero, their energies agreed within 0.13 meV per atom in nine of ten, but about one magnetic run in fifty ended in another state."}, "notes": ["The gap in r²SCAN+rVV10 is typically 20 to 30% too narrow, by our tests."], "caution": "Some of these results are doubtful; see the notes after them.", "values": {"magnetic_order": "none", "kind_of_order_is_decided_in_this_method": true, "net_moment_μB_per_formula_unit": 0.0}, "structure": {"cell": {"a": 6.813, "b": 15.628, "c": 13.19, "beta": 97.88}, "sites": [["Ag", "4e", 0, 0.3302, 0.25], ["Ag", "4e", 0, 0.5131, 0.25], ["Fe", "4a", 0, 0, 0], ["C", "8f", 0.0467, 0.314, 0.9236], ["C", "8f", 0.0851, 0.1582, 0.1156], ["C", "8f", 0.1398, 0.257, 0.8659], ["C", "8f", 0.1507, 0.3865, 0.9596], ["C", "8f", 0.2139, 0.3795, 0.3681], ["C", "8f", 0.2348, 0.4831, 0.6676], ["N", "8f", 0.156, 0.0075, 0.392], ["N", "8f", 0.162, 0.0997, 0.0575], ["N", "8f", 0.1772, 0.0775, 0.5781], ["N", "8f", 0.1766, 0.2275, 0.1553], ["H", "8f", 0.0645, 0.1471, 0.3691], ["H", "8f", 0.102, 0.3032, 0.559], ["H", "8f", 0.0699, 0.1979, 0.8365], ["H", "8f", 0.0861, 0.4336, 1.0051]], "relaxed_in": "r²SCAN+rVV10", "starting_structure": "a measured one from the Crystallography Open Database"}, "ground_state": {"method": "r²SCAN+rVV10", "program": "dft", "energy_above_hull_meV_per_atom": 286}, "notes_on_the_results": {"notes": ["Its volume ends 12% smaller and its cell's c ends 7% shorter than in the measured structure from which it began, which is beyond the usual error.", "An atom of Fe has a shortest bond of 1.89 Å, against 2.12 in the starting structure. So it may have ended in a lower spin state than the real crystal's, and then the structure, moments and gap aren't the real one's.", "No moments survive from a start with parallel spins. The first, coarse run had moments, which died in the relaxation."]}}